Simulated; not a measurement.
{"series": "A radical breaks one of a surface atom's bonds (the etchant: H; the atom's end groups: H₂; the atom's bonds to the solid: 2; the atom that the radical attacks: the reacting one; the earlier steps: 1 × H₂; the kind of bond: one to the solid)", "what_changes": "the surface and its site, and where an atom has unlike bonds the one that breaks", "about": "These values are gathered from the members' own records, and the series may have further members that aren't given here. A pair of members is compared in the methods that have both. The methods disagree on it if two put it in opposite orders, each by more than any stated margin, and it's otherwise too close to tell if one is within that margin. Signs are counted likewise. A percentage is null where the mean size is within the margin. Agreement between methods doesn't show that they're right.", "quantities": [{"quantity": "the barrier from the lowest earlier minimum on the surface to the saddle, in eV", "methods_and_checks": [{"for": ["4H-SiC(000-1), with one H on each top C atom; site 1; (*Si)₂CH₂; bond to *Si (a back bond)", "4H-SiC(0001), with one H on each top Si atom; site 1; (*C)₂SiH₂; bond to *C (a back bond)", "Ge(111), with one H on each top Ge atom; site 1; (*Ge)₂GeH₂; bond to *Ge (a back bond)", "Si(110), with one H on each top Si atom; site 1; (*Si)(*SiH)SiH₂; bond to *Si (a back bond)"], "about": "Plane-wave PAW DFT on slabs in VASP 6.6.1, with no zero-point terms. A learned potential proposed the structures, r²SCAN+rVV10 converged them, and any other method is a single point on those. For five abstractions of H from silanes and germane by H or Br atoms in the gas, whose measured activation energies are 0.03 to 0.22 eV, r²SCAN+rVV10 and HSE06-D3(BJ) gave no barrier, and CCSD(T) on r²SCAN+rVV10's paths was 67% too low, so all missed our mark. The highest step of one atom's removal didn't predict the measured activation energies of eight whole etches of Si and SiO₂, and missed our mark. Three of those, all by halogens or their atoms, had a stage for which no path to a stable product was found, and the other five were off by 0.8 eV on average (about 80%). These checks, and any counts of repeated searches, are from calculations in our DFT code, another code. The quickest 26 of 28 steps that were searched afresh in both codes had the same sort of outcome, though in one a search found only a part of the path. Their r²SCAN+rVV10 barriers and other energies differed by a mean 0.018 eV (under 2%), and by at most 0.05 eV but for two reaction energies (0.13 and 0.28 eV), whose searches probably found different products. The other 2 weren't compared. RPBE has no dispersion term, so can put a state that dispersion binds, as it does a large adsorbed molecule, far too high. The methods' agreement is therefore also counted without it."}, {"for": ["Ge(100)-(2×1), with one H on each dimer atom; site 1; (*Ge)₂GeH₂; bond to *Ge (a back bond)", "Si(110), with one H on each top Si atom; site 1; (*Si)(*SiH)SiH₂; bond to *SiH (a chain bond)", "Si₀.₅Ge₀.₅(100)-(2×1), with one H on each dimer atom; site 2; (*Ge)(*Si)SiH₂; bond to *Si (a back bond)", "Si₀.₅Ge₀.₅(100)-(2×1), with one H on each dimer atom; site 5; (*Ge)(*Si)GeH₂; bond to *Ge (a back bond)", "Si₀.₅Ge₀.₅(100)-(2×1), with one H on each dimer atom; site 5; (*Ge)(*Si)GeH₂; bond to *Si (a back bond)", "Si₀.₅Ge₀.₅(100)-(2×1), with one H on each dimer atom; site 6; (*Si)₂SiH₂; bond to *Si (a back bond)"], "about": "Plane-wave PAW DFT on slabs in VASP 6.6.1, with no zero-point terms. A learned potential proposed the structures, r²SCAN+rVV10 converged them, and any other method is a single point on those. For five abstractions of H from silanes and germane by H or Br atoms in the gas, whose measured activation energies are 0.03 to 0.22 eV, r²SCAN+rVV10 and HSE06-D3(BJ) gave no barrier, and CCSD(T) on r²SCAN+rVV10's paths was 67% too low, so all missed our mark. The highest step of one atom's removal didn't predict the measured activation energies of eight whole etches of Si and SiO₂, and missed our mark. Three of those, all by halogens or their atoms, had a stage for which no path to a stable product was found, and the other five were off by 0.8 eV on average (about 80%). These checks, and any counts of repeated searches, are from calculations in our DFT code, another code. The quickest 26 of 28 steps that were searched afresh in both codes had the same sort of outcome, though in one a search found only a part of the path. Their r²SCAN+rVV10 barriers and other energies differed by a mean 0.018 eV (under 2%), and by at most 0.05 eV but for two reaction energies (0.13 and 0.28 eV), whose searches probably found different products. The other 2 weren't compared. RPBE has no dispersion term, so can put a state that dispersion binds, as it does a large adsorbed molecule, far too high. The methods' agreement is therefore also counted without it. A value “on a cluster” is a hybrid's on the slab, corrected to the named method on a cluster that is cut from it, and so isn't independent of that hybrid's."}], "members": [{"member": "4H-SiC(000-1), with one H on each top C atom; site 1; (*Si)₂CH₂; bond to *Si (a back bond)", "note": "Its own record lists a doubt. Earlier steps pressed their atoms into a tight place, and the value includes the relief of any strain there. Its path was found by leading the etchant in along one line, and a free one may react elsewhere first.", "r²SCAN+rVV10": 0.32, "HSE06-D3(BJ)": 0.41, "rev-vdW-DF2": 0.21, "RPBE": 0.27}, {"member": "4H-SiC(0001), with one H on each top Si atom; site 1; (*C)₂SiH₂; bond to *C (a back bond)", "note": "Its own record lists a doubt. Earlier steps pressed their atoms into a tight place, and the value includes the relief of any strain there.", "r²SCAN+rVV10": 0.1, "HSE06-D3(BJ)": 0.28, "rev-vdW-DF2": 0.07, "RPBE": 0.16}, {"member": "Ge(100)-(2×1), with one H on each dimer atom; site 1; (*Ge)₂GeH₂; bond to *Ge (a back bond)", "note": "A path with no barrier was found. A search for the etchant's first reaction there has a record of its own. Its path was found by leading the etchant in along one line, and a free one may react elsewhere first."}, {"member": "Ge(111), with one H on each top Ge atom; site 1; (*Ge)₂GeH₂; bond to *Ge (a back bond)", "note": "A path with no barrier was found. A search for the etchant's first reaction there has a record of its own. Its path was found by leading the etchant in along one line, and a free one may react elsewhere first."}, {"member": "Si(110), with one H on each top Si atom; site 1; (*Si)(*SiH)SiH₂; bond to *Si (a back bond)", "note": "A path with no barrier was found. A search for the etchant's first reaction there has a record of its own. Earlier steps pressed their atoms into a tight place, and the value includes the relief of any strain there. Its path was found by leading the etchant in along one line, and a free one may react elsewhere first."}, {"member": "Si(110), with one H on each top Si atom; site 1; (*Si)(*SiH)SiH₂; bond to *SiH (a chain bond)", "note": "A path with no barrier was found. Earlier steps pressed their atoms into a tight place, and the value includes the relief of any strain there. Its path was found by leading the etchant in along one line, and a free one may react elsewhere first."}, {"member": "Si₀.₅Ge₀.₅(100)-(2×1), with one H on each dimer atom; site 2; (*Ge)(*Si)SiH₂; bond to *Si (a back bond)", "note": "A path with no barrier was found. Its path was found by leading the etchant in along one line, and a free one may react elsewhere first."}, {"member": "Si₀.₅Ge₀.₅(100)-(2×1), with one H on each dimer atom; site 5; (*Ge)(*Si)GeH₂; bond to *Ge (a back bond)", "note": "A path with no barrier was found. A search for the etchant's first reaction there has a record of its own. Its path was found by leading the etchant in along one line, and a free one may react elsewhere first."}, {"member": "Si₀.₅Ge₀.₅(100)-(2×1), with one H on each dimer atom; site 5; (*Ge)(*Si)GeH₂; bond to *Si (a back bond)", "note": "A path with no barrier was found. A search for the etchant's first reaction there has a record of its own. Its path was found by leading the etchant in along one line, and a free one may react elsewhere first."}, {"member": "Si₀.₅Ge₀.₅(100)-(2×1), with one H on each dimer atom; site 6; (*Si)₂SiH₂; bond to *Si (a back bond)", "note": "A path with no barrier was found. A search for the etchant's first reaction there has a record of its own. Its path was found by leading the etchant in along one line, and a free one may react elsewhere first."}], "agreement": {"margin": 0.03, "all methods but RPBE": {"on_each_member's_sign": {"agree": 2, "disagree": 0}, "on_each_pair's_order": {"agree": 1, "disagree": 0}}, "all methods": {"on_each_member's_sign": {"agree": 2, "disagree": 0}, "on_each_pair's_order": {"agree": 1, "disagree": 0}}, "HSE06-D3(BJ) against r²SCAN+rVV10": {"on_each_member's_sign": {"agree": 2, "disagree": 0}, "on_each_pair's_order": {"agree": 1, "disagree": 0}, "mean_difference": 0.135, "mean_absolute_difference_as_percent_of_the_mean_size": 64.3, "mean_absolute_difference_in_changes_between_members_as_percent_of_their_mean_size": 40.9}, "rev-vdW-DF2 against r²SCAN+rVV10": {"on_each_member's_sign": {"agree": 2, "disagree": 0}, "on_each_pair's_order": {"agree": 1, "disagree": 0}, "mean_difference": -0.07, "mean_absolute_difference_as_percent_of_the_mean_size": 33.3, "mean_absolute_difference_in_changes_between_members_as_percent_of_their_mean_size": 36.4}, "RPBE against r²SCAN+rVV10": {"on_each_member's_sign": {"agree": 2, "disagree": 0}, "on_each_pair's_order": {"agree": 1, "disagree": 0}, "mean_difference": 0.005, "mean_absolute_difference_as_percent_of_the_mean_size": 26.2, "mean_absolute_difference_in_changes_between_members_as_percent_of_their_mean_size": 50.0}}}, {"quantity": "the largest rise on the whole way from the reactants to the products, any desorption included, in eV", "methods_and_checks": [{"for": ["4H-SiC(000-1), with one H on each top C atom; site 1; (*Si)₂CH₂; bond to *Si (a back bond)", "4H-SiC(0001), with one H on each top Si atom; site 1; (*C)₂SiH₂; bond to *C (a back bond)", "Ge(111), with one H on each top Ge atom; site 1; (*Ge)₂GeH₂; bond to *Ge (a back bond)", "Si(110), with one H on each top Si atom; site 1; (*Si)(*SiH)SiH₂; bond to *Si (a back bond)"], "about": "Plane-wave PAW DFT on slabs in VASP 6.6.1, with no zero-point terms. A learned potential proposed the structures, r²SCAN+rVV10 converged them, and any other method is a single point on those. For five abstractions of H from silanes and germane by H or Br atoms in the gas, whose measured activation energies are 0.03 to 0.22 eV, r²SCAN+rVV10 and HSE06-D3(BJ) gave no barrier, and CCSD(T) on r²SCAN+rVV10's paths was 67% too low, so all missed our mark. The highest step of one atom's removal didn't predict the measured activation energies of eight whole etches of Si and SiO₂, and missed our mark. Three of those, all by halogens or their atoms, had a stage for which no path to a stable product was found, and the other five were off by 0.8 eV on average (about 80%). These checks, and any counts of repeated searches, are from calculations in our DFT code, another code. The quickest 26 of 28 steps that were searched afresh in both codes had the same sort of outcome, though in one a search found only a part of the path. Their r²SCAN+rVV10 barriers and other energies differed by a mean 0.018 eV (under 2%), and by at most 0.05 eV but for two reaction energies (0.13 and 0.28 eV), whose searches probably found different products. The other 2 weren't compared. RPBE has no dispersion term, so can put a state that dispersion binds, as it does a large adsorbed molecule, far too high. The methods' agreement is therefore also counted without it."}, {"for": ["Ge(100)-(2×1), with one H on each dimer atom; site 1; (*Ge)₂GeH₂; bond to *Ge (a back bond)", "Si(110), with one H on each top Si atom; site 1; (*Si)(*SiH)SiH₂; bond to *SiH (a chain bond)", "Si₀.₅Ge₀.₅(100)-(2×1), with one H on each dimer atom; site 2; (*Ge)(*Si)SiH₂; bond to *Si (a back bond)", "Si₀.₅Ge₀.₅(100)-(2×1), with one H on each dimer atom; site 5; (*Ge)(*Si)GeH₂; bond to *Ge (a back bond)", "Si₀.₅Ge₀.₅(100)-(2×1), with one H on each dimer atom; site 5; (*Ge)(*Si)GeH₂; bond to *Si (a back bond)", "Si₀.₅Ge₀.₅(100)-(2×1), with one H on each dimer atom; site 6; (*Si)₂SiH₂; bond to *Si (a back bond)"], "about": "Plane-wave PAW DFT on slabs in VASP 6.6.1, with no zero-point terms. A learned potential proposed the structures, r²SCAN+rVV10 converged them, and any other method is a single point on those. For five abstractions of H from silanes and germane by H or Br atoms in the gas, whose measured activation energies are 0.03 to 0.22 eV, r²SCAN+rVV10 and HSE06-D3(BJ) gave no barrier, and CCSD(T) on r²SCAN+rVV10's paths was 67% too low, so all missed our mark. The highest step of one atom's removal didn't predict the measured activation energies of eight whole etches of Si and SiO₂, and missed our mark. Three of those, all by halogens or their atoms, had a stage for which no path to a stable product was found, and the other five were off by 0.8 eV on average (about 80%). These checks, and any counts of repeated searches, are from calculations in our DFT code, another code. The quickest 26 of 28 steps that were searched afresh in both codes had the same sort of outcome, though in one a search found only a part of the path. Their r²SCAN+rVV10 barriers and other energies differed by a mean 0.018 eV (under 2%), and by at most 0.05 eV but for two reaction energies (0.13 and 0.28 eV), whose searches probably found different products. The other 2 weren't compared. RPBE has no dispersion term, so can put a state that dispersion binds, as it does a large adsorbed molecule, far too high. The methods' agreement is therefore also counted without it. A value “on a cluster” is a hybrid's on the slab, corrected to the named method on a cluster that is cut from it, and so isn't independent of that hybrid's."}], "members": [{"member": "4H-SiC(000-1), with one H on each top C atom; site 1; (*Si)₂CH₂; bond to *Si (a back bond)", "note": "Its own record lists a doubt. Earlier steps pressed their atoms into a tight place, and the value includes the relief of any strain there. Its path was found by leading the etchant in along one line, and a free one may react elsewhere first.", "r²SCAN+rVV10": 0.32, "HSE06-D3(BJ)": 0.41, "rev-vdW-DF2": 0.21, "RPBE": 0.34}, {"member": "4H-SiC(0001), with one H on each top Si atom; site 1; (*C)₂SiH₂; bond to *C (a back bond)", "note": "Its own record lists a doubt. Earlier steps pressed their atoms into a tight place, and the value includes the relief of any strain there.", "r²SCAN+rVV10": 0.1, "HSE06-D3(BJ)": 0.28, "rev-vdW-DF2": 0.07, "RPBE": 0.25}, {"member": "Ge(100)-(2×1), with one H on each dimer atom; site 1; (*Ge)₂GeH₂; bond to *Ge (a back bond)", "note": "No saddle was found. Its own record lists a doubt. A search for the etchant's first reaction there has a record of its own. Its path was found by leading the etchant in along one line, and a free one may react elsewhere first.", "r²SCAN+rVV10": 0.0}, {"member": "Ge(111), with one H on each top Ge atom; site 1; (*Ge)₂GeH₂; bond to *Ge (a back bond)", "note": "No saddle was found. Its own record lists a doubt. A search for the etchant's first reaction there has a record of its own. Its path was found by leading the etchant in along one line, and a free one may react elsewhere first. The last earlier step costs about 1 eV or more in r²SCAN+rVV10, and the values here include the relief of any strain that it left.", "r²SCAN+rVV10": 0.0}, {"member": "Si(110), with one H on each top Si atom; site 1; (*Si)(*SiH)SiH₂; bond to *Si (a back bond)", "note": "No saddle was found. Its own record lists a doubt. A search for the etchant's first reaction there has a record of its own. Earlier steps pressed their atoms into a tight place, and the value includes the relief of any strain there. Its path was found by leading the etchant in along one line, and a free one may react elsewhere first.", "r²SCAN+rVV10": 0.0}, {"member": "Si(110), with one H on each top Si atom; site 1; (*Si)(*SiH)SiH₂; bond to *SiH (a chain bond)", "note": "No saddle was found. Its own record lists a doubt. Earlier steps pressed their atoms into a tight place, and the value includes the relief of any strain there. Its path was found by leading the etchant in along one line, and a free one may react elsewhere first.", "r²SCAN+rVV10": 0.0}, {"member": "Si₀.₅Ge₀.₅(100)-(2×1), with one H on each dimer atom; site 2; (*Ge)(*Si)SiH₂; bond to *Si (a back bond)", "note": "No saddle was found. Its own record lists a doubt. Its path was found by leading the etchant in along one line, and a free one may react elsewhere first.", "r²SCAN+rVV10": 0.0}, {"member": "Si₀.₅Ge₀.₅(100)-(2×1), with one H on each dimer atom; site 5; (*Ge)(*Si)GeH₂; bond to *Ge (a back bond)", "note": "No saddle was found. Its own record lists a doubt. A search for the etchant's first reaction there has a record of its own. Its path was found by leading the etchant in along one line, and a free one may react elsewhere first.", "r²SCAN+rVV10": 0.0}, {"member": "Si₀.₅Ge₀.₅(100)-(2×1), with one H on each dimer atom; site 5; (*Ge)(*Si)GeH₂; bond to *Si (a back bond)", "note": "No saddle was found. Its own record lists a doubt. A search for the etchant's first reaction there has a record of its own. Its path was found by leading the etchant in along one line, and a free one may react elsewhere first.", "r²SCAN+rVV10": 0.0}, {"member": "Si₀.₅Ge₀.₅(100)-(2×1), with one H on each dimer atom; site 6; (*Si)₂SiH₂; bond to *Si (a back bond)", "note": "No saddle was found. Its own record lists a doubt. A search for the etchant's first reaction there has a record of its own. Its path was found by leading the etchant in along one line, and a free one may react elsewhere first.", "r²SCAN+rVV10": 0.0}], "agreement": {"margin": 0.03, "all methods but RPBE": {"on_each_member's_sign": {"agree": 2, "disagree": 0}, "on_each_pair's_order": {"agree": 1, "disagree": 0}}, "all methods": {"on_each_member's_sign": {"agree": 2, "disagree": 0}, "on_each_pair's_order": {"agree": 1, "disagree": 0}}, "HSE06-D3(BJ) against r²SCAN+rVV10": {"on_each_member's_sign": {"agree": 2, "disagree": 0}, "on_each_pair's_order": {"agree": 1, "disagree": 0}, "mean_difference": 0.135, "mean_absolute_difference_as_percent_of_the_mean_size": 64.3, "mean_absolute_difference_in_changes_between_members_as_percent_of_their_mean_size": 40.9}, "rev-vdW-DF2 against r²SCAN+rVV10": {"on_each_member's_sign": {"agree": 2, "disagree": 0}, "on_each_pair's_order": {"agree": 1, "disagree": 0}, "mean_difference": -0.07, "mean_absolute_difference_as_percent_of_the_mean_size": 33.3, "mean_absolute_difference_in_changes_between_members_as_percent_of_their_mean_size": 36.4}, "RPBE against r²SCAN+rVV10": {"on_each_member's_sign": {"agree": 2, "disagree": 0}, "on_each_pair's_order": {"agree": 1, "disagree": 0}, "mean_difference": 0.085, "mean_absolute_difference_as_percent_of_the_mean_size": 40.5, "mean_absolute_difference_in_changes_between_members_as_percent_of_their_mean_size": 59.1}}}, {"quantity": "the saddle's energy from the gas, in eV", "methods_and_checks": [{"for": ["4H-SiC(000-1), with one H on each top C atom; site 1; (*Si)₂CH₂; bond to *Si (a back bond)", "4H-SiC(0001), with one H on each top Si atom; site 1; (*C)₂SiH₂; bond to *C (a back bond)", "Ge(111), with one H on each top Ge atom; site 1; (*Ge)₂GeH₂; bond to *Ge (a back bond)", "Si(110), with one H on each top Si atom; site 1; (*Si)(*SiH)SiH₂; bond to *Si (a back bond)"], "about": "Plane-wave PAW DFT on slabs in VASP 6.6.1, with no zero-point terms. A learned potential proposed the structures, r²SCAN+rVV10 converged them, and any other method is a single point on those. For five abstractions of H from silanes and germane by H or Br atoms in the gas, whose measured activation energies are 0.03 to 0.22 eV, r²SCAN+rVV10 and HSE06-D3(BJ) gave no barrier, and CCSD(T) on r²SCAN+rVV10's paths was 67% too low, so all missed our mark. The highest step of one atom's removal didn't predict the measured activation energies of eight whole etches of Si and SiO₂, and missed our mark. Three of those, all by halogens or their atoms, had a stage for which no path to a stable product was found, and the other five were off by 0.8 eV on average (about 80%). These checks, and any counts of repeated searches, are from calculations in our DFT code, another code. The quickest 26 of 28 steps that were searched afresh in both codes had the same sort of outcome, though in one a search found only a part of the path. Their r²SCAN+rVV10 barriers and other energies differed by a mean 0.018 eV (under 2%), and by at most 0.05 eV but for two reaction energies (0.13 and 0.28 eV), whose searches probably found different products. The other 2 weren't compared. RPBE has no dispersion term, so can put a state that dispersion binds, as it does a large adsorbed molecule, far too high. The methods' agreement is therefore also counted without it."}, {"for": ["Ge(100)-(2×1), with one H on each dimer atom; site 1; (*Ge)₂GeH₂; bond to *Ge (a back bond)", "Si(110), with one H on each top Si atom; site 1; (*Si)(*SiH)SiH₂; bond to *SiH (a chain bond)", "Si₀.₅Ge₀.₅(100)-(2×1), with one H on each dimer atom; site 2; (*Ge)(*Si)SiH₂; bond to *Si (a back bond)", "Si₀.₅Ge₀.₅(100)-(2×1), with one H on each dimer atom; site 5; (*Ge)(*Si)GeH₂; bond to *Ge (a back bond)", "Si₀.₅Ge₀.₅(100)-(2×1), with one H on each dimer atom; site 5; (*Ge)(*Si)GeH₂; bond to *Si (a back bond)", "Si₀.₅Ge₀.₅(100)-(2×1), with one H on each dimer atom; site 6; (*Si)₂SiH₂; bond to *Si (a back bond)"], "about": "Plane-wave PAW DFT on slabs in VASP 6.6.1, with no zero-point terms. A learned potential proposed the structures, r²SCAN+rVV10 converged them, and any other method is a single point on those. For five abstractions of H from silanes and germane by H or Br atoms in the gas, whose measured activation energies are 0.03 to 0.22 eV, r²SCAN+rVV10 and HSE06-D3(BJ) gave no barrier, and CCSD(T) on r²SCAN+rVV10's paths was 67% too low, so all missed our mark. The highest step of one atom's removal didn't predict the measured activation energies of eight whole etches of Si and SiO₂, and missed our mark. Three of those, all by halogens or their atoms, had a stage for which no path to a stable product was found, and the other five were off by 0.8 eV on average (about 80%). These checks, and any counts of repeated searches, are from calculations in our DFT code, another code. The quickest 26 of 28 steps that were searched afresh in both codes had the same sort of outcome, though in one a search found only a part of the path. Their r²SCAN+rVV10 barriers and other energies differed by a mean 0.018 eV (under 2%), and by at most 0.05 eV but for two reaction energies (0.13 and 0.28 eV), whose searches probably found different products. The other 2 weren't compared. RPBE has no dispersion term, so can put a state that dispersion binds, as it does a large adsorbed molecule, far too high. The methods' agreement is therefore also counted without it. A value “on a cluster” is a hybrid's on the slab, corrected to the named method on a cluster that is cut from it, and so isn't independent of that hybrid's."}], "members": [{"member": "4H-SiC(000-1), with one H on each top C atom; site 1; (*Si)₂CH₂; bond to *Si (a back bond)", "note": "Its own record lists a doubt. Earlier steps pressed their atoms into a tight place, and the value includes the relief of any strain there. Its path was found by leading the etchant in along one line, and a free one may react elsewhere first.", "r²SCAN+rVV10": 0.23, "HSE06-D3(BJ)": 0.38, "rev-vdW-DF2": 0.11, "RPBE": 0.34}, {"member": "4H-SiC(0001), with one H on each top Si atom; site 1; (*C)₂SiH₂; bond to *C (a back bond)", "note": "Its own record lists a doubt. Earlier steps pressed their atoms into a tight place, and the value includes the relief of any strain there.", "r²SCAN+rVV10": 0.02, "HSE06-D3(BJ)": 0.25, "rev-vdW-DF2": -0.01, "RPBE": 0.25}, {"member": "Ge(100)-(2×1), with one H on each dimer atom; site 1; (*Ge)₂GeH₂; bond to *Ge (a back bond)", "note": "A path with no barrier was found. A search for the etchant's first reaction there has a record of its own. Its path was found by leading the etchant in along one line, and a free one may react elsewhere first."}, {"member": "Ge(111), with one H on each top Ge atom; site 1; (*Ge)₂GeH₂; bond to *Ge (a back bond)", "note": "A path with no barrier was found. A search for the etchant's first reaction there has a record of its own. Its path was found by leading the etchant in along one line, and a free one may react elsewhere first."}, {"member": "Si(110), with one H on each top Si atom; site 1; (*Si)(*SiH)SiH₂; bond to *Si (a back bond)", "note": "A path with no barrier was found. A search for the etchant's first reaction there has a record of its own. Earlier steps pressed their atoms into a tight place, and the value includes the relief of any strain there. Its path was found by leading the etchant in along one line, and a free one may react elsewhere first."}, {"member": "Si(110), with one H on each top Si atom; site 1; (*Si)(*SiH)SiH₂; bond to *SiH (a chain bond)", "note": "A path with no barrier was found. Earlier steps pressed their atoms into a tight place, and the value includes the relief of any strain there. Its path was found by leading the etchant in along one line, and a free one may react elsewhere first."}, {"member": "Si₀.₅Ge₀.₅(100)-(2×1), with one H on each dimer atom; site 2; (*Ge)(*Si)SiH₂; bond to *Si (a back bond)", "note": "A path with no barrier was found. Its path was found by leading the etchant in along one line, and a free one may react elsewhere first."}, {"member": "Si₀.₅Ge₀.₅(100)-(2×1), with one H on each dimer atom; site 5; (*Ge)(*Si)GeH₂; bond to *Ge (a back bond)", "note": "A path with no barrier was found. A search for the etchant's first reaction there has a record of its own. Its path was found by leading the etchant in along one line, and a free one may react elsewhere first."}, {"member": "Si₀.₅Ge₀.₅(100)-(2×1), with one H on each dimer atom; site 5; (*Ge)(*Si)GeH₂; bond to *Si (a back bond)", "note": "A path with no barrier was found. A search for the etchant's first reaction there has a record of its own. Its path was found by leading the etchant in along one line, and a free one may react elsewhere first."}, {"member": "Si₀.₅Ge₀.₅(100)-(2×1), with one H on each dimer atom; site 6; (*Si)₂SiH₂; bond to *Si (a back bond)", "note": "A path with no barrier was found. A search for the etchant's first reaction there has a record of its own. Its path was found by leading the etchant in along one line, and a free one may react elsewhere first."}], "agreement": {"margin": 0.03, "all methods but RPBE": {"on_each_member's_sign": {"agree": 1, "disagree": 0, "too_close_to_tell": 1}, "on_each_pair's_order": {"agree": 1, "disagree": 0}}, "all methods": {"on_each_member's_sign": {"agree": 1, "disagree": 0, "too_close_to_tell": 1}, "on_each_pair's_order": {"agree": 1, "disagree": 0}}, "HSE06-D3(BJ) against r²SCAN+rVV10": {"on_each_member's_sign": {"agree": 1, "disagree": 0, "too_close_to_tell": 1}, "on_each_pair's_order": {"agree": 1, "disagree": 0}, "mean_difference": 0.19, "mean_absolute_difference_as_percent_of_the_mean_size": 152.0, "mean_absolute_difference_in_changes_between_members_as_percent_of_their_mean_size": 38.1}, "rev-vdW-DF2 against r²SCAN+rVV10": {"on_each_member's_sign": {"agree": 1, "disagree": 0, "too_close_to_tell": 1}, "on_each_pair's_order": {"agree": 1, "disagree": 0}, "mean_difference": -0.075, "mean_absolute_difference_as_percent_of_the_mean_size": 60.0, "mean_absolute_difference_in_changes_between_members_as_percent_of_their_mean_size": 42.9}, "RPBE against r²SCAN+rVV10": {"on_each_member's_sign": {"agree": 1, "disagree": 0, "too_close_to_tell": 1}, "on_each_pair's_order": {"agree": 1, "disagree": 0}, "mean_difference": 0.17, "mean_absolute_difference_as_percent_of_the_mean_size": 136.0, "mean_absolute_difference_in_changes_between_members_as_percent_of_their_mean_size": 57.1}}}, {"quantity": "the adsorption energy, in eV", "methods_and_checks": ["Plane-wave PAW DFT on slabs in VASP 6.6.1, with no zero-point terms. A learned potential proposed the structures, r²SCAN+rVV10 converged them, and any other method is a single point on those. For five abstractions of H from silanes and germane by H or Br atoms in the gas, whose measured activation energies are 0.03 to 0.22 eV, r²SCAN+rVV10 and HSE06-D3(BJ) gave no barrier, and CCSD(T) on r²SCAN+rVV10's paths was 67% too low, so all missed our mark. The highest step of one atom's removal didn't predict the measured activation energies of eight whole etches of Si and SiO₂, and missed our mark. Three of those, all by halogens or their atoms, had a stage for which no path to a stable product was found, and the other five were off by 0.8 eV on average (about 80%). These checks, and any counts of repeated searches, are from calculations in our DFT code, another code. The quickest 26 of 28 steps that were searched afresh in both codes had the same sort of outcome, though in one a search found only a part of the path. Their r²SCAN+rVV10 barriers and other energies differed by a mean 0.018 eV (under 2%), and by at most 0.05 eV but for two reaction energies (0.13 and 0.28 eV), whose searches probably found different products. The other 2 weren't compared. RPBE has no dispersion term, so can put a state that dispersion binds, as it does a large adsorbed molecule, far too high. The methods' agreement is therefore also counted without it."], "members": [{"member": "4H-SiC(000-1), with one H on each top C atom; site 1; (*Si)₂CH₂; bond to *Si (a back bond)", "note": "Its own record lists a doubt. Earlier steps pressed their atoms into a tight place, and the value includes the relief of any strain there.", "r²SCAN+rVV10": -0.09, "HSE06-D3(BJ)": -0.03, "rev-vdW-DF2": -0.1, "RPBE": 0.07}, {"member": "4H-SiC(0001), with one H on each top Si atom; site 1; (*C)₂SiH₂; bond to *C (a back bond)", "note": "Its own record lists a doubt. Earlier steps pressed their atoms into a tight place, and the value includes the relief of any strain there.", "r²SCAN+rVV10": -0.08, "HSE06-D3(BJ)": -0.03, "rev-vdW-DF2": -0.08, "RPBE": 0.08}], "agreement": {"margin": 0.03, "all methods but RPBE": {"on_each_member's_sign": {"agree": 0, "disagree": 0, "too_close_to_tell": 2}, "on_each_pair's_order": {"agree": 0, "disagree": 0, "too_close_to_tell": 1}}, "all methods": {"on_each_member's_sign": {"agree": 0, "disagree": 2}, "on_each_pair's_order": {"agree": 0, "disagree": 0, "too_close_to_tell": 1}}, "HSE06-D3(BJ) against r²SCAN+rVV10": {"on_each_member's_sign": {"agree": 0, "disagree": 0, "too_close_to_tell": 2}, "on_each_pair's_order": {"agree": 0, "disagree": 0, "too_close_to_tell": 1}, "mean_difference": 0.055, "mean_absolute_difference_as_percent_of_the_mean_size": 64.7, "mean_absolute_difference_in_changes_between_members_as_percent_of_their_mean_size": null}, "rev-vdW-DF2 against r²SCAN+rVV10": {"on_each_member's_sign": {"agree": 2, "disagree": 0}, "on_each_pair's_order": {"agree": 0, "disagree": 0, "too_close_to_tell": 1}, "mean_difference": -0.005, "mean_absolute_difference_as_percent_of_the_mean_size": 5.9, "mean_absolute_difference_in_changes_between_members_as_percent_of_their_mean_size": null}, "RPBE against r²SCAN+rVV10": {"on_each_member's_sign": {"agree": 0, "disagree": 2}, "on_each_pair's_order": {"agree": 0, "disagree": 0, "too_close_to_tell": 1}, "mean_difference": 0.16, "mean_absolute_difference_as_percent_of_the_mean_size": 188.2, "mean_absolute_difference_in_changes_between_members_as_percent_of_their_mean_size": null}}}, {"quantity": "the reaction energy, in eV", "methods_and_checks": [{"for": ["4H-SiC(000-1), with one H on each top C atom; site 1; (*Si)₂CH₂; bond to *Si (a back bond)", "4H-SiC(0001), with one H on each top Si atom; site 1; (*C)₂SiH₂; bond to *C (a back bond)", "Ge(111), with one H on each top Ge atom; site 1; (*Ge)₂GeH₂; bond to *Ge (a back bond)", "Si(110), with one H on each top Si atom; site 1; (*Si)(*SiH)SiH₂; bond to *Si (a back bond)"], "about": "Plane-wave PAW DFT on slabs in VASP 6.6.1, with no zero-point terms. A learned potential proposed the structures, r²SCAN+rVV10 converged them, and any other method is a single point on those. For five abstractions of H from silanes and germane by H or Br atoms in the gas, whose measured activation energies are 0.03 to 0.22 eV, r²SCAN+rVV10 and HSE06-D3(BJ) gave no barrier, and CCSD(T) on r²SCAN+rVV10's paths was 67% too low, so all missed our mark. The highest step of one atom's removal didn't predict the measured activation energies of eight whole etches of Si and SiO₂, and missed our mark. Three of those, all by halogens or their atoms, had a stage for which no path to a stable product was found, and the other five were off by 0.8 eV on average (about 80%). These checks, and any counts of repeated searches, are from calculations in our DFT code, another code. The quickest 26 of 28 steps that were searched afresh in both codes had the same sort of outcome, though in one a search found only a part of the path. Their r²SCAN+rVV10 barriers and other energies differed by a mean 0.018 eV (under 2%), and by at most 0.05 eV but for two reaction energies (0.13 and 0.28 eV), whose searches probably found different products. The other 2 weren't compared. RPBE has no dispersion term, so can put a state that dispersion binds, as it does a large adsorbed molecule, far too high. The methods' agreement is therefore also counted without it."}, {"for": ["Ge(100)-(2×1), with one H on each dimer atom; site 1; (*Ge)₂GeH₂; bond to *Ge (a back bond)", "Si(110), with one H on each top Si atom; site 1; (*Si)(*SiH)SiH₂; bond to *SiH (a chain bond)", "Si₀.₅Ge₀.₅(100)-(2×1), with one H on each dimer atom; site 2; (*Ge)(*Si)SiH₂; bond to *Si (a back bond)", "Si₀.₅Ge₀.₅(100)-(2×1), with one H on each dimer atom; site 5; (*Ge)(*Si)GeH₂; bond to *Ge (a back bond)", "Si₀.₅Ge₀.₅(100)-(2×1), with one H on each dimer atom; site 5; (*Ge)(*Si)GeH₂; bond to *Si (a back bond)", "Si₀.₅Ge₀.₅(100)-(2×1), with one H on each dimer atom; site 6; (*Si)₂SiH₂; bond to *Si (a back bond)"], "about": "Plane-wave PAW DFT on slabs in VASP 6.6.1, with no zero-point terms. A learned potential proposed the structures, r²SCAN+rVV10 converged them, and any other method is a single point on those. For five abstractions of H from silanes and germane by H or Br atoms in the gas, whose measured activation energies are 0.03 to 0.22 eV, r²SCAN+rVV10 and HSE06-D3(BJ) gave no barrier, and CCSD(T) on r²SCAN+rVV10's paths was 67% too low, so all missed our mark. The highest step of one atom's removal didn't predict the measured activation energies of eight whole etches of Si and SiO₂, and missed our mark. Three of those, all by halogens or their atoms, had a stage for which no path to a stable product was found, and the other five were off by 0.8 eV on average (about 80%). These checks, and any counts of repeated searches, are from calculations in our DFT code, another code. The quickest 26 of 28 steps that were searched afresh in both codes had the same sort of outcome, though in one a search found only a part of the path. Their r²SCAN+rVV10 barriers and other energies differed by a mean 0.018 eV (under 2%), and by at most 0.05 eV but for two reaction energies (0.13 and 0.28 eV), whose searches probably found different products. The other 2 weren't compared. RPBE has no dispersion term, so can put a state that dispersion binds, as it does a large adsorbed molecule, far too high. The methods' agreement is therefore also counted without it. A value “on a cluster” is a hybrid's on the slab, corrected to the named method on a cluster that is cut from it, and so isn't independent of that hybrid's."}], "members": [{"member": "4H-SiC(000-1), with one H on each top C atom; site 1; (*Si)₂CH₂; bond to *Si (a back bond)", "note": "Its own record lists a doubt. Earlier steps pressed their atoms into a tight place, and the value includes the relief of any strain there.", "r²SCAN+rVV10": -1.67, "HSE06-D3(BJ)": -1.5, "rev-vdW-DF2": -1.77, "RPBE": -1.68}, {"member": "4H-SiC(0001), with one H on each top Si atom; site 1; (*C)₂SiH₂; bond to *C (a back bond)", "note": "Its own record lists a doubt. Earlier steps pressed their atoms into a tight place, and the value includes the relief of any strain there.", "r²SCAN+rVV10": -0.35, "HSE06-D3(BJ)": -0.16, "rev-vdW-DF2": -0.37, "RPBE": -0.2}, {"member": "Ge(100)-(2×1), with one H on each dimer atom; site 1; (*Ge)₂GeH₂; bond to *Ge (a back bond)", "note": "Its own record lists a doubt. A search for the etchant's first reaction there has a record of its own.", "r²SCAN+rVV10": -1.08, "HSE06-D3(BJ)": -1.0, "rev-vdW-DF2": -1.22, "RPBE": -1.05, "ωB97M-V on a cluster": -1.1}, {"member": "Ge(111), with one H on each top Ge atom; site 1; (*Ge)₂GeH₂; bond to *Ge (a back bond)", "note": "Its own record lists a doubt. A search for the etchant's first reaction there has a record of its own. The last earlier step costs about 1 eV or more in r²SCAN+rVV10, and the values here include the relief of any strain that it left.", "r²SCAN+rVV10": -1.33, "HSE06-D3(BJ)": -1.24, "rev-vdW-DF2": -1.48, "RPBE": -1.33}, {"member": "Si(110), with one H on each top Si atom; site 1; (*Si)(*SiH)SiH₂; bond to *Si (a back bond)", "note": "Its own record lists a doubt. A search for the etchant's first reaction there has a record of its own. Earlier steps pressed their atoms into a tight place, and the value includes the relief of any strain there.", "r²SCAN+rVV10": -1.49, "HSE06-D3(BJ)": -1.37, "rev-vdW-DF2": -1.56, "RPBE": -1.58}, {"member": "Si(110), with one H on each top Si atom; site 1; (*Si)(*SiH)SiH₂; bond to *SiH (a chain bond)", "note": "Its own record lists a doubt. Earlier steps pressed their atoms into a tight place, and the value includes the relief of any strain there.", "r²SCAN+rVV10": -0.95, "CCSD(T) on a cluster": -0.95, "HSE06-D3(BJ)": -0.93, "rev-vdW-DF2": -1.02, "RPBE": -0.72, "ωB97M-V on a cluster": -0.98}, {"member": "Si₀.₅Ge₀.₅(100)-(2×1), with one H on each dimer atom; site 2; (*Ge)(*Si)SiH₂; bond to *Si (a back bond)", "note": "Its own record lists a doubt.", "r²SCAN+rVV10": -1.09, "CCSD(T) on a cluster": -1.07, "HSE06-D3(BJ)": -1.04, "rev-vdW-DF2": -1.2, "RPBE": -1.02, "ωB97M-V on a cluster": -1.1}, {"member": "Si₀.₅Ge₀.₅(100)-(2×1), with one H on each dimer atom; site 5; (*Ge)(*Si)GeH₂; bond to *Ge (a back bond)", "note": "Its own record lists a doubt. A search for the etchant's first reaction there has a record of its own.", "r²SCAN+rVV10": -1.01, "CCSD(T) on a cluster": -0.95, "HSE06-D3(BJ)": -0.94, "rev-vdW-DF2": -1.12, "RPBE": -0.94, "ωB97M-V on a cluster": -1.03}, {"member": "Si₀.₅Ge₀.₅(100)-(2×1), with one H on each dimer atom; site 5; (*Ge)(*Si)GeH₂; bond to *Si (a back bond)", "note": "Its own record lists a doubt. A search for the etchant's first reaction there has a record of its own.", "r²SCAN+rVV10": -0.94, "CCSD(T) on a cluster": -0.9, "HSE06-D3(BJ)": -0.9, "rev-vdW-DF2": -1.06, "RPBE": -0.89, "ωB97M-V on a cluster": -0.92}, {"member": "Si₀.₅Ge₀.₅(100)-(2×1), with one H on each dimer atom; site 6; (*Si)₂SiH₂; bond to *Si (a back bond)", "note": "Its own record lists a doubt. A search for the etchant's first reaction there has a record of its own.", "r²SCAN+rVV10": -1.07, "CCSD(T) on a cluster": -1.05, "HSE06-D3(BJ)": -1.02, "rev-vdW-DF2": -1.17, "RPBE": -0.99, "ωB97M-V on a cluster": -1.08}], "agreement": {"margin": 0.03, "all methods but RPBE and ωB97M-V on a cluster and CCSD(T) on a cluster": {"on_each_member's_sign": {"agree": 10, "disagree": 0}, "on_each_pair's_order": {"agree": 40, "disagree": 0, "too_close_to_tell": 5}}, "all methods": {"on_each_member's_sign": {"agree": 10, "disagree": 0}, "on_each_pair's_order": {"agree": 40, "disagree": 1, "too_close_to_tell": 4}}, "HSE06-D3(BJ) against r²SCAN+rVV10": {"on_each_member's_sign": {"agree": 10, "disagree": 0}, "on_each_pair's_order": {"agree": 40, "disagree": 0, "too_close_to_tell": 5}, "mean_difference": 0.088, "mean_absolute_difference_as_percent_of_the_mean_size": 8.0, "mean_absolute_difference_in_changes_between_members_as_percent_of_their_mean_size": 16.3}, "rev-vdW-DF2 against r²SCAN+rVV10": {"on_each_member's_sign": {"agree": 10, "disagree": 0}, "on_each_pair's_order": {"agree": 41, "disagree": 0, "too_close_to_tell": 4}, "mean_difference": -0.099, "mean_absolute_difference_as_percent_of_the_mean_size": 9.0, "mean_absolute_difference_in_changes_between_members_as_percent_of_their_mean_size": 10.9}, "RPBE against r²SCAN+rVV10": {"on_each_member's_sign": {"agree": 10, "disagree": 0}, "on_each_pair's_order": {"agree": 41, "disagree": 0, "too_close_to_tell": 4}, "mean_difference": 0.058, "mean_absolute_difference_as_percent_of_the_mean_size": 7.1, "mean_absolute_difference_in_changes_between_members_as_percent_of_their_mean_size": 25.4}, "ωB97M-V on a cluster against r²SCAN+rVV10": {"on_each_member's_sign": {"agree": 6, "disagree": 0}, "on_each_pair's_order": {"agree": 11, "disagree": 0, "too_close_to_tell": 4}, "mean_difference": -0.0117, "mean_absolute_difference_as_percent_of_the_mean_size": 1.8, "mean_absolute_difference_in_changes_between_members_as_percent_of_their_mean_size": 24.2}, "CCSD(T) on a cluster against r²SCAN+rVV10": {"on_each_member's_sign": {"agree": 5, "disagree": 0}, "on_each_pair's_order": {"agree": 7, "disagree": 0, "too_close_to_tell": 3}, "mean_difference": 0.028, "mean_absolute_difference_as_percent_of_the_mean_size": 2.8, "mean_absolute_difference_in_changes_between_members_as_percent_of_their_mean_size": 33.3}}}]}